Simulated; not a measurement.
{"formula": "C6H13N3O2S", "space_group": "P-1", "property": "relaxed structure and formation energy", "method": {"name": "r²SCAN+rVV10", "program": "dft", "known_error": "On molecular and organic crystals with hydrogen in our tests, none with a Hubbard U, it put 14 formation energies 0.1 eV per atom below their measured enthalpies, and made volumes 5% too small, on average. Its competing phases and elements may have used any of our builds. Put on one zero, their energies agreed within 0.13 meV per atom in nine of ten, but about one magnetic run in fifty ended in another state."}, "notes": ["The hull is built from a list of measured and predicted phases of these elements, in the same method. Most of those were relaxed by a learned potential and then loosely by DFT, which in a few left the potential's cell as it was.", "The formation energy leaves out zero-point energy, which matters with so much hydrogen, and in our tests those of compounds rich in N–H bonds lay 0.06 to 0.19 eV per atom below their measured enthalpies.", "The cohesive energy is relative to free atoms, and not to free molecules.", "An organic compound can lie far above the hull and still keep, since its bonds change only over high barriers.", "The groups are judged by their atoms' distances, and leave out bonds to metals.", "A label such as C1 counts that element's sites, in the structure's order.", "The formation energy is relative to graphite, H₂ molecules, O₂ molecules, N₂ molecules and orthorhombic S₈.", "Our list of phases has no other structure of this formula, so none was compared.", "In a crystal of molecules, the gap in r²SCAN+rVV10 was typically 35 to 45% narrower than by G₀W₀ in our tests."], "values": {"formation_energy_eV_per_atom": -0.288, "energy_above_hull_meV_per_atom": 168, "cohesive_energy_eV_per_atom": 4.28, "band_gap_eV": 4.4, "gap_is_direct": false, "least_direct_gap_eV": 4.46, "density_g_per_cm3": 1.45, "volume_Å3_per_atom": 8.73, "magnetic_order": "none", "covalent_groups_of_non_metals_per_formula_unit": {"C2H6OS": 1, "C4H7N3O": 1}, "dimensions_of_bonding": 0, "is_polar": false, "nearest_neighbours_Å": {"H–N": 1.02, "C–H": 1.09, "C–O": 1.23, "C–N": 1.32, "O–S": 1.51}, "neighbours": {"C1 and C4": "3 H at 1.09 Å and 1 S at 1.79 Å", "C2": "3 H at 1.09 Å and 1 N at 1.44 Å", "C3": "1 O at 1.23 Å, 1 N at 1.36 Å (O–C–N 126°) and 1 C at 1.52 Å", "C5": "3 N (1 at 1.32, 1 at 1.34 and 1 at 1.36 Å)", "C6": "2 H at 1.10 Å (110° apart), 1 N at 1.44 Å and 1 C at 1.52 Å (N–C–C 101°)", "H1, H2, H3, H5, H6, H7, H8, H9, H10, H12 and H13": "1 C at 1.09 to 1.10 Å", "H4": "1 N at 1.03 Å, facing 1 N at 1.86 Å (N–H···N 173°)", "H11": "1 N at 1.02 Å, facing 1 O at 1.80 Å (N–H···O 168°)", "O1": "1 C at 1.23 Å", "O2": "1 S at 1.51 Å", "N1": "2 C at 1.36 Å (107° apart)", "N2": "2 H at 1.02 and 1.03 Å (120° apart) and 1 C at 1.32 Å", "N3": "3 C (1 at 1.34 and 2 at 1.44 Å)", "S": "1 O at 1.51 Å and 2 C at 1.79 Å"}, "lowest_mixture_of_other_formulas": [{"formula": "(NH4)2S", "space_group": "Fm-3m", "share_of_atoms": 0.44, "formation_energy_eV_per_atom": -0.377, "structure_is_from": "OQMD"}, {"formula": "(NH4)2CO3·H2O", "space_group": "Pnma", "share_of_atoms": 0.34, "formation_energy_eV_per_atom": -0.855, "structure_is_from": "OQMD"}, {"formula": "C", "share_of_atoms": 0.22}], "energy_above_that_mixture_meV_per_atom": 168}, "measured": ["Measured at 173 K: a = 5.900 Å, b = 7.302 Å, c = 11.276 Å, α = 75.86°, β = 83.76° and γ = 79.69° (Tutughamiarso and Bolte, Acta Crystallographica E, 2010; COD 2227296). The relaxed volume is 5.6% smaller. In the measured cell, the relaxed fractional coordinates put every atom but H within 0.07 Å of its measured place, and every H within 0.23 Å. A measured place of H is often rough, above all where it was found with X-rays, which hardly see H and put it too near the atom that it is bonded to.", "Measured: volume 9.25 Å³/atom (173 K, diffraction)."], "structure": {"cell": {"a": 5.836, "b": 7.071, "c": 11.113, "alpha": 75.51, "beta": 84.07, "gamma": 80.17}, "sites": [["C", "2i", 0.0064, 0.2469, 0.3586], ["C", "2i", 0.2684, 0.349, 0.0101], ["C", "2i", 0.2773, 0.7771, 0.2267], ["C", "2i", 0.3017, 0.3158, 0.5083], ["C", "2i", 0.3279, 0.8258, 0.0248], ["C", "2i", 0.4803, 0.3285, 0.802], ["H", "2i", -0.0062, 0.5982, 0.6899], ["H", "2i", 0.0281, 0.8406, 0.7036], ["H", "2i", 0.1205, 0.7676, 0.5616], ["H", "2i", 0.1187, 0.982, 0.8902], ["H", "2i", 0.1308, 0.2633, 0.007], ["H", "2i", 0.1643, 0.29, 0.5825], ["H", "2i", 0.2063, 0.5055, 0.9729], ["H", "2i", 0.2728, 0.4676, 0.4521], ["H", "2i", 0.309, 0.3271, 0.1067], ["H", "2i", 0.345, 0.2644, 0.7714], ["H", "2i", 0.3908, 0.8675, 0.8342], ["H", "2i", 0.4731, 0.279, 0.5464], ["H", "2i", 0.4632, 0.487, 0.7578], ["O", "2i", 0.1899, 0.7785, 0.3324], ["O", "2i", 0.4607, 0.1999, 0.3025], ["N", "2i", 0.1744, 0.8653, 0.1187], ["N", "2i", 0.2783, 0.8942, 0.9068], ["N", "2i", 0.4735, 0.2903, 0.9361], ["S", "2i", 0.2906, 0.1473, 0.4137]], "relaxed_in": "r²SCAN+rVV10", "before_relaxation": {"source": "a measured one from the Crystallography Open Database", "space_group": "P-1", "cell": {"a": 5.9, "b": 7.302, "c": 11.276, "alpha": 75.86, "beta": 83.76, "gamma": 79.69}, "sites": [["C", "2i", 0.0081, 0.2428, 0.3608], ["C", "2i", 0.2715, 0.3427, 0.0097], ["C", "2i", 0.2718, 0.7765, 0.2256], ["C", "2i", 0.3041, 0.3113, 0.504], ["C", "2i", 0.3257, 0.8251, 0.0263], ["C", "2i", 0.486, 0.3248, 0.803], ["H", "2i", 0.0012, 0.6213, 0.6797], ["H", "2i", 0.0275, 0.8275, 0.6968], ["H", "2i", 0.1033, 0.7722, 0.5678], ["H", "2i", 0.144, 0.966, 0.8941], ["H", "2i", 0.1484, 0.274, 0.0006], ["H", "2i", 0.1847, 0.2944, 0.5715], ["H", "2i", 0.2206, 0.4807, 0.9824], ["H", "2i", 0.2775, 0.4433, 0.4552], ["H", "2i", 0.3068, 0.312, 0.0959], ["H", "2i", 0.3661, 0.2699, 0.7743], ["H", "2i", 0.37, 0.868, 0.8524], ["H", "2i", 0.4563, 0.2846, 0.5372], ["H", "2i", 0.4687, 0.4638, 0.766], ["O", "2i", 0.1843, 0.7768, 0.3297], ["O", "2i", 0.4554, 0.2062, 0.2981], ["N", "2i", 0.1705, 0.8637, 0.1187], ["N", "2i", 0.2787, 0.8909, 0.9096], ["N", "2i", 0.4764, 0.2857, 0.9358], ["S", "2i", 0.2926, 0.1507, 0.4091]]}}, "notes_on_the_results": {"notes": ["DFT reaches this structure both by itself and after a learned potential has taken the relaxation's first steps. No distortion of lower symmetry was looked for, except any that an order of spins or orbitals brings, so the crystal may be unstable against one.", "Its volume ends 6% smaller than in the measured structure from which it began. The calculation leaves out thermal and zero-point expansion.", "The strongest bonds, judged by their lengths, form separate C₄H₇ON₃ and C₂H₆OS groups, and the shortest contact between those is H–O at 1.80 Å. Between atoms other than H it is O–N at 2.80 Å.", "The relaxed crystal is itself among the listed phases, and the Materials Project or the COD lists a sample in its space group.", "No moments survive from a start with parallel spins.", "The band gap is indirect, from the zone-boundary point k = (0, 0, 0.5) to a point near k = (0.32, 0.09, 0.14). The least direct gap lies at the zone-boundary point k = (0, 0, 0.5). Here k is in the reciprocal axes of the conventional cell."]}, "run_times": {"relaxation_and_ground_state": ["The learned potential PET-MAD, first guess at the structure, which DFT may not use (50 atoms): 46 s on 4 vCPUs (AMD EPYC).", "r²SCAN+rVV10 single point, 2 runs (50 atoms, 24 k-points, spin-polarised): 12 s each on 16 vCPUs (AMD EPYC).", "r²SCAN+rVV10 relaxation, 4 runs (50 atoms): from 16 s (18 k-points, 8 steps) to 31 s (24 k-points, 15 steps) on 16 vCPUs (AMD EPYC), summing to 88 s.", "r²SCAN+rVV10 single point with band energies, 2 runs (50 atoms, 24 k-points): 12 s (bands at 38 k-points) and 23 s (bands at 108 k-points) on 16 vCPUs (AMD EPYC).", "Together these used 42 vCPU-minutes."]}}